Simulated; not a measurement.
{"formula": "LiMnCrO4", "space_group": "Imma", "property": "electric field gradients and quadrupole couplings", "method": {"name": "r²SCAN+U (U = 1.7 eV on Mn and 1 eV on Cr)", "program": "dft", "known_error": "In our tests on 74 crystals, none a known magnet or with a U, 83 quadrupole couplings lay typically 10% from the measured ones, but small ones can be far off, and in four salts with nearly degenerate d orbitals Fe's Mössbauer splittings were mostly 1.6 to 3 times too large."}, "notes": ["The gradients are for atoms at rest. Vzz is the tensor's principal value of largest size. A coupling is the size of eQVzz/h, for the isotope's tabulated quadrupole moment Q (Stone, IAEA, INDC(NDS)-0833, 2021). A site's number counts its element's sites in the structure's order.", "The remaining notes are on the crystal's structure and ground state.", "A non-collinear magnetic order, of which none was calculated, may be lower.", "In our tests on oxides, the gap in r²SCAN with a U missed measured ones by 0.5 eV on average, and was about as often too wide as too narrow.", "r²SCAN+U can choose the wrong magnetic order, or give one to a crystal that really has none."], "structure": {"cell": {"a": 5.752, "b": 5.827, "c": 8.206}, "sites": [["Li", "4e", 0, 0.25, 0.6173], ["Mn", "4c", 0.25, 0.25, 0.25], ["Cr", "4a", 0, 0, 0], ["O", "8h", 0, 0.0307, 0.242], ["O", "8i", 0.2305, 0.25, 0.0193]], "relaxed_in": "r²SCAN+U (U = 1.7 eV on Mn and 1 eV on Cr)", "starting_structure": "a calculated one from the Alexandria database"}, "values": {"sites": {"Li": {"Vzz_1e21_V_per_m2": 0.029, "asymmetry": 0.52, "isotope": "7Li", "quadrupole_coupling_size_MHz": 0.028, "highest_NQR_line_MHz": 0.014}, "Mn": {"Vzz_1e21_V_per_m2": -2.96, "asymmetry": 0.62, "Vzz_axis": "towards a neighbouring O", "isotope": "55Mn", "quadrupole_coupling_size_MHz": 23.6, "highest_NQR_line_MHz": 6.66}, "Cr": {"Vzz_1e21_V_per_m2": 2.47, "asymmetry": 0.54, "isotope": "53Cr", "quadrupole_coupling_size_MHz": 8.95, "highest_NQR_line_MHz": 4.68}, "O1": {"Vzz_1e21_V_per_m2": -4.74, "asymmetry": 0.53, "isotope": "17O", "quadrupole_coupling_size_MHz": 2.93, "highest_NQR_line_MHz": 0.838}, "O2": {"Vzz_1e21_V_per_m2": 4.46, "asymmetry": 0.63, "isotope": "17O", "quadrupole_coupling_size_MHz": 2.76, "highest_NQR_line_MHz": 0.776}}}, "ground_state": {"method": "r²SCAN+U", "program": "dft", "energy_above_hull_meV_per_atom": 0, "magnetic_order": "antiferromagnetic"}, "notes_on_the_results": {"notes": ["By Löwdin's projections, Mn's d orbitals hold 4.98 electrons, and dxy + dx²−y² − (dxz + dyz)/2 − dz² is −0.03, with z along the axis of Vzz. These counts move charge from anions to cations, so they compare only between sites with like neighbours, and to about 0.03 electron. A positive imbalance makes Vzz more positive, but uneven p orbitals, which aren't counted, often outweigh it.", "The gradients are those of the magnetic state, whose order, uneven filling of the orbitals or slight distortion can give a site a gradient or an asymmetry that the structure's symmetry forbids. Where it makes a site's atoms differ, the largest is given. Vzz runs from −4.74 to −4.50 at O1. An NQR line leaves out the hyperfine field of that order, which would split it."]}, "run_times": {"this_property": ["r²SCAN+U single point with electric field gradients (28 atoms, 150 k-points, spin-polarised): 34 s on 16 vCPUs (AMD EPYC).", "r²SCAN+U single point (28 atoms, 150 k-points, spin-polarised): 2.0 min on 16 vCPUs (Intel Xeon).", "Together these used 41 vCPU-minutes."]}}